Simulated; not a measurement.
{"formula": "YZn9Al2", "space_group": "I4_1/amd", "property": "orbital make-up of the electronic states", "method": {"name": "r²SCAN, with Löwdin's projections of the states", "program": "our DFT code", "known_error": "In our tests on 61 crystals, our DFT code and VASP agreed within 0.05 eV on a centre and 1 point on a share nine times in ten, but another choice of orbitals often changes a share by 10 to 60% of itself, and typically moves a centre by 0.1 eV, or by 0.3 for an early metal's d and 0.7 for a metal's p."}, "notes": ["Our DFT code projects the states on free atoms' orbitals, made orthogonal by Löwdin's method, and our own script averages over energy, so counts and shares are approximate.", "A shell's centre is the mean energy of the middle 80% of its filled states, over all its element's atoms, and its marks are the means around their 10% and 90% points. Its count includes its share of the bonds, so a formally empty shell has one too.", "In our tests against measurement (in arXiv:1505.05245 and arXiv:2007.11150), r²SCAN put the d states of Zn and Cd 1.6 to 3.2 eV too high.", "Energies are from the Fermi level, and states are counted down to −17 eV. A shell may have gaps between its marks, so its centre is a mean and needn't be a level. Weight in a distant band can pull a mark far out, and the centre too.", "Densities of states are of both spins, and are converged to about 5%, except beside narrow peaks and in dips. Those at the Fermi level are averaged over about 0.1 eV, so beside a steep edge they take in its tail.", "The d shell of Y is wide enough to take in part of the neighbours' states, so its weight in the filled states and at the Fermi level can be too high."], "caution": "Some of these results are doubtful; see the notes after them.", "values": {"filled_shells": {"Y 4d": {"electrons_per_atom": 2.8, "centre_eV": -2.59, "lower_mark_eV": -7.0, "upper_mark_eV": -0.5}, "Zn 3d": {"electrons_per_atom": 10.0, "centre_eV": -8.2, "lower_mark_eV": -8.8, "upper_mark_eV": -7.7}, "Al 3p": {"electrons_per_atom": 3.5, "centre_eV": -4.29, "lower_mark_eV": -8.8, "upper_mark_eV": -1.3}}, "states_at_the_fermi_level_per_eV_per_atom": 0.22, "mean_states_per_eV_per_atom_in_ranges_from_the_fermi_level": {"−1.5 to 0 eV": 0.23, "−0.3 to 0 eV": 0.2, "0 to 0.3 eV": 0.26, "0 to 1.5 eV": 0.36}, "shares_at_the_fermi_level_percent": {"Y 4d": 18, "Al 3p": 16, "Zn 3d": 3, "the rest": 63}, "states_at_the_fermi_level_per_eV_per_atom_of_its_element": {"Y 4d": 0.48, "Zn 3d": 0.008, "Al 3p": 0.21}}, "structure": {"origin_choice": 2, "cell": {"a": 10.429, "c": 6.931}, "sites": [["Y", "4a", 0, 0.75, 0.125], ["Zn", "4b", 0, 0.25, 0.375], ["Zn", "32i", 0.1213, 0.0435, 0.1738], ["Al", "8d", 0, 0, 0.5]], "relaxed_in": "r²SCAN", "starting_structure": "a calculated one from the Alexandria database"}, "ground_state": {"method": "r²SCAN", "program": "our DFT code", "energy_above_hull_meV_per_atom": 50, "magnetic_order": "none"}, "notes_on_the_results": {"notes": ["Within 1.5 eV of the Fermi level the density of states, per eV and atom and averaged over about 0.1 eV, is highest (0.46) at +1.15 eV. Within 1.5 eV of the Fermi level it is lowest (0.18) at −1.00 eV.", "The rest of the states lies in shells that aren't named, such as most elements' outer s, or in no orbital, as between the atoms. At the Fermi level it is so large that the named shells are a poor description. Most metals' empty p shells aren't projected on, so their neighbours' counts and shares take in part of that weight."]}, "run_times": {"this_property": ["Our DFT code, r²SCAN single point with density of states (24 atoms, 6×6×6 k-mesh, 12×12×12 k-mesh for the density of states): 78 s on 16 vCPUs (Intel Xeon)."]}}